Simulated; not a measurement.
{"formula": "BaNiCo2Cl8", "space_group": "P-3", "property": "band gap", "method": {"name": "HSE06, without phonons or spin–orbit coupling", "program": "dft", "known_error": "In our tests on 44 magnetic insulators of 3d metals, HSE06 missed the measured gap, mostly an edge of absorption, by 0.7 eV on average, and was usually too wide."}, "notes": ["The least direct gap is taken within one spin.", "HSE06's band edges were sought on its k-mesh, at points where the ground state's bands lie at or near their edges, and where its own levels pointed to a narrower gap. So a place that symmetry doesn't fix is usually taken from those bands, and is only rough.", "Excitations within a partly filled d shell can absorb light far below this gap.", "Coordinates of k are in the reciprocal axes of the conventional cell.", "The remaining notes are on the crystal's structure and ground state.", "r²SCAN+U can choose the wrong magnetic order, or give one to a crystal that really has none."], "values": {"band_gap_eV": 4.21, "gap_type": "between opposite spins", "valence_top_at": "A", "conduction_bottom_at": "near k = (0.38, −0.22, 0.38)", "least_direct_gap_eV": 4.39, "least_direct_gap_at": "M", "sizes_of_the_largest_moments_within_atomic_spheres_μB": {"Co": 2.59, "Ni": 1.67}}, "structure": {"cell": {"a": 6.21, "c": 8.582}, "sites": [["Ba", "1a", 0, 0, 0], ["Ni", "1b", 0, 0, 0.5], ["Co", "2d", "1/3", "2/3", 0.2748], ["Cl", "2d", "1/3", "2/3", 0.0104], ["Cl", "6g", 0.0168, 0.3157, 0.6702]], "relaxed_in": "r²SCAN+U (U = 2.4 eV on Ni and 2.3 eV on Co)", "starting_structure": "a calculated one from the Alexandria database"}, "ground_state": {"method": "r²SCAN+U", "program": "dft", "energy_above_hull_meV_per_atom": 60, "band_gap_eV": 3.2, "magnetic_order": "ferrimagnetic"}, "notes_on_the_results": {"notes": ["The valence top is in the minority spin, and the conduction bottom in the other."]}, "run_times": {"this_property": ["HSE06 single point with band energies (12 atoms, 18 k-points, bands at 5 k-points, spin-polarised): 24 s on 16 vCPUs (AMD EPYC)."]}}